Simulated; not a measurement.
{"formula": "Rh5PdGa4", "space_group": "P4/mmm", "property": "optical response and colour of a metal", "method": {"name": "r²SCAN", "program": "dft", "known_error": "In our tests on 21 metals, its reflectance near 633 nm missed the measured one by 4 percentage points in the median, but by 19 to 28 in copper, TiN and AuAl₂, and in an earlier test by 38 in VN."}, "notes": ["The spectrum is that of independent particles, without local fields or spin–orbit coupling. The free electrons' damping isn't calculated, but taken as 0.1 eV. The transitions between bands are smeared by 0.1 eV, and their lifetimes, which would smooth peaks and dips, are left out.", "A reflectance is a flat surface's at normal incidence, and the colour is that of its mirror reflection in daylight. They and ε are means over polarisations. The film is free-standing and has that mean ε, and the sunlight is AM1.5G. The sphere is far smaller than the wavelength, and a value for a range is a mean over photon energy.", "The lowest plasmon is taken as the first energy at which ε₁ rises through zero with an ε₂ under 2, or under 5 if that zero is sharp. The strongest peak of energy loss can lie far higher. Over 8 eV ε₁ often grazes zero, so the plasmon can be many eV wide, and another zero could have counted. Its energy hasn't been tested against measurement."], "values": {"unscreened_plasma_energy_of_free_electrons_eV": 3.98, "least_unscreened_plasma_energy_over_polarisations_eV": 2.54, "polarisation_of_plasmon_and_onset": "across c", "lowest_plasmon_eV": 19.44, "interband_onset_eV": null, "reflectance_percent": {"450 nm": 50, "550 nm": 53, "633 nm": 55, "650 nm": 56}, "permittivity_at_633_nm": {"ε1": -1.9, "ε2": 19}, "interband_ε2": {"0.5 eV": 66, "0.75 eV": 42, "1 eV": 35, "1.25 eV": 32, "1.5 eV": 24, "2 eV": 18, "3 eV": 12, "5 eV": 5.3}, "plasmonic_quality_−ε1/ε2_at_633_nm": 0.1, "colour_CIELAB": {"L*": 78, "a*": -1, "b*": 3, "C*": 3}, "sunlight_absorbed_by_an_opaque_piece_percent": 41, "daylight_through_a_10_nm_film_percent": 25, "width_of_hyperbolic_range_eV": 0.0, "absorption_of_a_small_sphere_in_water_um2_per_um3": {"400 to 700 nm": 17, "700 to 1350 nm": 5.2}, "mean_interband_ε2_from_800_to_2500_nm": 37}, "structure": {"cell": {"a": 2.973, "c": 15.579}, "sites": [["Rh", "1a", 0, 0, 0], ["Rh", "2g", 0, 0, 0.1917], ["Rh", "2g", 0, 0, 0.3821], ["Pd", "1d", 0.5, 0.5, 0.5], ["Ga", "2h", 0.5, 0.5, 0.0981], ["Ga", "2h", 0.5, 0.5, 0.2955]], "relaxed_in": "r²SCAN", "starting_structure": "a calculated one from the Alexandria database"}, "ground_state": {"method": "r²SCAN", "program": "dft", "energy_above_hull_meV_per_atom": 35, "magnetic_order": "none"}, "notes_on_the_results": {"notes": ["The free electrons' plasma energy is 3.98 eV (4.5 across c and 2.5 along c). The plasmon is given for light polarised across c, where the crystal conducts best. That polarisation's ε₁ first rises through zero at 4.56 eV, but with an ε₂ of 5.6 that is too damped to count as a plasmon. The lowest zero that is sharp, or has little loss, is the plasmon at 19.44 eV.", "For light polarised across c, the ε₂ of the transitions between bands is already over 1 at 0.3 eV, the lowest energy that is looked at, so no onset is given. A clear window, in which it stays under 1 just above the plasmon, is looked for only where the plasmon lies under 5 eV.", "At 633 nm, by axis, ε is −3.4 + 19i across c and 1.0 + 19i along c. Depending on the polarisation, it reflects 56% across c and 52% along c, a contrast of 5 points by the unrounded values.", "Between 0.5 and 5 eV, a small sphere of it in water absorbs with its most prominent peak at 4.39 eV, where its cross-section for each volume is 62 μm² per μm³ and ε is −0.59 + 6.0i for the polarisation that absorbs most. The sphere's plasmon needs ε₁ near −3.5 and a small ε₂.", "From 1.47 eV to 2.35 eV, ε₁ is negative for one polarisation and positive for another, and that is the widest of several such stretches. But to count as hyperbolic it has to be larger in size than ε₂ in both, and no such range is 0.05 eV wide. Within that stretch it comes nearest at 1.60 eV, where ε is −6.9 + 25i across c and 5.4 + 21i along c."]}, "run_times": {"this_property": ["r²SCAN single point with independent-particle optics (10 atoms, 400 k-points, 153 bands, k·p interpolation between the k-points): 2.1 min on 4 vCPUs (AMD EPYC)."]}}